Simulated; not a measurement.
{"material": "amorphous SiO₂/largely crystalline HfO₂ with an oxide layer of La, at 10.9×10¹⁴ cations/cm²", "family": "thinner and thicker dipole layers between amorphous silica and largely crystalline hafnia", "design": {"dopant": "La", "codopant": null, "share": 50, "cations": 12}, "added_cations_1e14_per_cm2": {"La": 10.88}, "method": "Learned potentials made this structure. NEP89 quenched the two films, and PET-MAD relaxed them, and then, with every mass set to 25 u, melted the middle of the stack at 5000 K, held it at 3200 K for 4.5 ps, cooled it to 1400 K in 9 ps and then to 100 K, and relaxed it. r²SCAN at 500 eV (PAW, Γ point, dipole correction) then relaxed it for up to 12 steps, towards 0.12 eV/Å. Atoms tagged 0 stayed where the potentials put them, and those tagged 2 moved as one body. The undoped stacks' and crystalline oxides' values were calculated beforehand in the DFT code, with the same PAW files. A threshold shift is the vacuum step of a blank, which is the same stack with a layer of HfO₂, less this stack's. The blank's layer has as many cations as this one. What HSE06 adds to the blank is taken from a blank with eight. No cell was tested for whether bonds still join the silica to the hafnia.", "check_against_measurements": "At this dose the method failed its check. With La, Al and Y, mean shifts from the blank were 0.37 V off, where predicting no shift gives 0.29, though the three came out in the measured order. From the stack with no layer, which wasn't the check's zero, they were 0.20 V off. The measured values were interpolated or scaled from other doses, and the other elements and quantities are unchecked at this one. Measured with La alone, in other stacks: −55 mV for each 10¹⁴/cm² (Suarez-Segovia et al., IEEE Electron Device Letters), and −0.35 V from a cap of unknown dose (Sato et al., VLSI Symposium 2008).", "limits": "There is no silicon channel, gate metal or fixed charge, and the layer was put at the interface by hand. The potentials have no explicit long-range electrostatics. PET-MAD's energies favour large dipoles more than r²SCAN's do, so it probably exaggerates differences between layers. The slab's free faces can set its gap. The melt's height is fixed by an assumed volume for each oxide, which the added thickness mostly repeats.", "note": "This is one small glass. Its step scatters from glass to glass by 0.6 to 1.2 V, depending on the layer, so only the mean of many is a prediction. A state's shares are as the DFT code divides it among the atoms, and another division would give other shares.", "zero_of_the_shifts": "The blank only adds HfO₂ to HfO₂, which should shift nothing, yet its vacuum step lies 0.41 ± 0.05 V from that of the stack with no layer, for an unknown cause. So the zero of these shifts is unsure by about that much, and those from the blank were mostly more negative than the measured ones.", "threshold_shift_of_all_cells_V": {"mean": -0.911, "standard_error": 0.063, "cells": 128, "mean_from_the_stack_with_no_layer": -0.501}, "r2SCAN": {"vacuum_step_hafnia_less_silica_eV": -2.229, "slab_gap_eV": 2.995, "highest_filled_state_shares": {"O": 0.92, "Si": 0.01, "Hf": 0.0, "La": 0.07}, "lowest_empty_state_shares": {"O": 0.4, "Si": 0.0, "Hf": 0.6, "La": 0.0}, "threshold_shift_V": 0.473, "largest_force_left_eV_per_angstrom": 0.081, "dopants": {"La": {"effective_coordination_number": 5.24, "oxygen_bond_angstrom": 2.425, "share_of_its_oxygens_on_Si": 0.54, "share_of_its_oxygens_on_Hf": 0.36}}, "Si_O_Si_bridges": 39, "oxygens_on_one_Si": 18, "O_O_bonds": 0}, "structure_from_the_learned_potentials": {"cell_angstrom": [10.5, 10.5, 31.0], "elements": "O O O O O O O O O Si O O Si Si O Si Si Si O O O O O O O Si O O O O O Si O O O O O O O O O O Si Si Si O Si O O O Si O O O Si Si O O Si Si Si O Si O Si Si O O Si O Si Si O Hf O O Hf Hf Hf O O Hf Hf O O O O Hf O O O O Hf Hf Hf Hf Hf O O O O Hf Hf O O O Hf O Hf O O O Hf Hf O O Hf O O Hf O Hf O O O Hf Hf O O O O O O Hf O O O O O O O O O O O O La O O O O La O O O O O La O La La O O La La La O La O La La O O La", "tags": "011011101101010001010010001001110010000111001101111111010001000001001111211122121221111211221111112221122222122211212222221212211111221222121111111111111111111111111111111111", "positions_angstrom": [[2.528, 2.356, 7.712], [0.552, 0.551, 11.909], [9.561, 0.751, 9.929], [9.384, 2.866, 5.439], [0.389, 3.57, 13.368], [3.252, 2.487, 21.327], [7.648, 2.15, 12.681], [5.701, 1.542, 8.097], [4.976, 2.284, 13.175], [1.791, 8.112, 9.869], [9.777, 0.232, 5.709], [1.15, 4.43, 15.764], [1.121, 2.605, 8.486], [7.954, 3.018, 11.389], [4.651, 5.591, 5.169], [5.046, 5.304, 8.323], [5.757, 1.38, 6.484], [9.48, 9.639, 9.752], [10.267, 6.33, 7.524], [3.133, 3.764, 11.787], [6.161, 8.542, 7.827], [0.676, 4.146, 8.329], [1.879, 9.234, 12.923], [8.3, 8.687, 6.157], [2.06, 7.514, 8.31], [2.782, 2.344, 6.093], [4.731, 1.921, 10.537], [6.246, 7.569, 5.384], [6.214, 5.723, 7.292], [8.46, 9.233, 10.907], [0.203, 8.58, 10.095], [1.621, 6.005, 15.444], [2.756, 3.814, 5.405], [6.211, 10.37, 6.01], [7.233, 2.298, 10.104], [10.495, 1.789, 7.644], [9.468, 9.701, 8.163], [2.093, 6.323, 6.0], [4.251, 1.66, 5.871], [5.638, 8.878, 10.428], [1.249, 2.226, 10.042], [7.315, 6.878, 9.857], [6.706, 8.83, 6.33], [8.045, 3.649, 6.025], [2.065, 10.333, 11.77], [3.02, 1.059, 12.167], [3.29, 5.213, 5.988], [9.138, 6.533, 11.975], [9.594, 2.963, 11.167], [4.847, 6.639, 9.209], [3.967, 2.418, 11.927], [5.511, 4.02, 9.158], [7.51, 4.591, 11.406], [2.444, 9.592, 10.342], [1.117, 7.121, 7.039], [0.487, 3.129, 14.886], [1.428, 1.684, 5.444], [7.371, 4.934, 5.197], [9.78, 4.975, 8.291], [10.463, 1.638, 10.863], [6.162, 5.963, 5.686], [6.855, 2.518, 6.049], [9.676, 9.382, 6.592], [8.59, 4.231, 7.465], [10.389, 1.69, 6.013], [6.01, 7.807, 9.331], [3.717, 4.89, 7.518], [0.492, 8.458, 6.347], [8.245, 5.933, 10.785], [9.406, 5.313, 9.797], [5.763, 2.458, 9.423], [7.741, 9.555, 15.2], [3.578, 9.034, 25.831], [3.872, 4.128, 20.296], [10.497, 0.117, 22.186], [7.082, 5.927, 22.013], [1.829, 2.634, 25.401], [1.83, 7.883, 25.398], [10.367, 4.096, 20.203], [7.081, 6.593, 25.767], [3.673, 5.334, 22.178], [3.578, 5.219, 24.3], [5.33, 7.882, 25.399], [5.128, 2.182, 15.929], [3.632, 0.114, 22.204], [5.663, 3.277, 20.94], [5.031, 5.787, 19.888], [0.083, 10.469, 24.3], [8.511, 8.549, 21.005], [6.823, 0.157, 18.127], [0.077, 3.784, 25.824], [5.328, 9.349, 24.011], [10.357, 9.358, 20.328], [5.205, 1.529, 21.683], [5.232, 6.756, 21.636], [5.35, 1.555, 17.797], [1.816, 1.16, 21.741], [5.1, 0.449, 19.972], [0.08, 6.595, 25.767], [3.581, 1.344, 25.773], [1.83, 4.098, 24.009], [7.04, 9.617, 19.825], [3.736, 9.354, 20.301], [8.832, 9.353, 24.007], [1.832, 1.371, 23.819], [8.833, 6.624, 23.813], [8.829, 2.632, 25.394], [0.08, 9.036, 25.825], [8.926, 1.524, 21.634], [7.077, 3.782, 25.82], [5.326, 1.37, 23.813], [7.081, 1.343, 25.764], [8.946, 6.711, 21.614], [1.834, 6.369, 21.703], [5.329, 6.621, 23.815], [9.143, 5.745, 19.854], [5.328, 2.632, 25.394], [8.829, 4.101, 24.006], [8.835, 1.373, 23.811], [0.079, 5.218, 24.299], [1.832, 6.62, 23.815], [7.08, 10.466, 24.298], [1.821, 10.219, 20.278], [3.58, 3.785, 25.826], [3.274, 7.753, 21.45], [7.079, 5.218, 24.298], [3.58, 10.467, 24.304], [0.401, 7.735, 21.404], [7.079, 8.044, 18.709], [3.243, 9.015, 15.429], [4.2, 3.185, 18.592], [10.44, 3.273, 18.494], [1.832, 9.347, 24.007], [8.831, 7.885, 25.395], [0.38, 2.499, 21.387], [3.579, 6.593, 25.77], [0.08, 1.343, 25.77], [5.327, 4.099, 24.004], [6.972, 5.762, 17.21], [7.08, 9.034, 25.824], [8.917, 0.36, 19.957], [7.103, 2.746, 17.686], [8.538, 3.215, 20.74], [7.066, 0.615, 21.998], [3.557, 0.672, 17.356], [9.551, 2.706, 15.542], [7.023, 2.819, 14.864], [1.885, 4.95, 20.2], [4.892, 9.604, 13.318], [3.212, 6.261, 15.777], [5.61, 8.601, 20.977], [3.583, 7.757, 13.621], [2.069, 6.989, 10.962], [0.642, 7.007, 16.289], [0.712, 0.649, 17.704], [1.637, 1.987, 15.196], [8.031, 9.276, 13.611], [6.483, 10.346, 11.964], [3.607, 8.448, 18.599], [1.158, 4.939, 11.814], [7.072, 4.483, 19.116], [6.771, 8.385, 15.803], [9.148, 9.407, 16.049], [1.763, 9.17, 17.166], [1.99, 2.499, 17.479], [9.021, 1.173, 17.38], [1.432, 6.345, 13.825], [9.977, 8.449, 12.745], [10.352, 8.512, 18.621], [8.854, 7.302, 17.236], [5.238, 7.306, 17.176], [0.023, 5.333, 22.174], [7.299, 0.617, 15.335], [3.76, 0.707, 14.723]]}, "structure_after_r2SCAN": {"cell_angstrom": [10.5, 10.5, 31.0], "elements": "O O O O O O O O O Si O O Si Si O Si Si Si O O O O O O O Si O O O O O Si O O O O O O O O O O Si Si Si O Si O O O Si O O O Si Si O O Si Si Si O Si O Si Si O O Si O Si Si O Hf O O Hf Hf Hf O O Hf Hf O O O O Hf O O O O Hf Hf Hf Hf Hf O O O O Hf Hf O O O Hf O Hf O O O Hf Hf O O Hf O O Hf O Hf O O O Hf Hf O O O O O O Hf O O O O O O O O O O O O La O O O O La O O O O O La O La La O O La La La O La O La La O O La", "tags": "011011101101010001010010001001110010000111001101111111010001000001001111211122121221111211221111112221122222122211212222221212211111221222121111111111111111111111111111111111", "positions_angstrom": [[2.528, 2.356, 7.712], [0.571, 0.533, 11.905], [9.594, 0.733, 9.933], [9.384, 2.866, 5.439], [0.416, 3.38, 13.278], [3.052, 2.187, 21.345], [7.609, 2.133, 12.624], [5.701, 1.542, 8.097], [4.971, 2.199, 13.236], [1.793, 8.085, 9.875], [9.777, 0.232, 5.709], [1.043, 4.278, 15.682], [1.121, 2.605, 8.486], [7.953, 3.006, 11.344], [4.651, 5.591, 5.169], [5.046, 5.304, 8.323], [5.757, 1.38, 6.484], [9.489, 9.626, 9.75], [10.267, 6.33, 7.524], [3.207, 3.733, 11.794], [6.161, 8.542, 7.827], [0.676, 4.146, 8.329], [1.904, 9.247, 12.96], [8.3, 8.687, 6.157], [2.06, 7.514, 8.31], [2.782, 2.344, 6.093], [4.836, 1.899, 10.59], [6.246, 7.569, 5.384], [6.214, 5.723, 7.292], [8.458, 9.216, 10.89], [0.203, 8.552, 10.087], [1.537, 5.839, 15.344], [2.756, 3.814, 5.405], [6.211, 10.37, 6.01], [7.297, 2.319, 10.013], [10.495, 1.789, 7.644], [9.468, 9.701, 8.163], [2.093, 6.323, 6.0], [4.251, 1.66, 5.871], [5.622, 8.881, 10.395], [1.26, 2.233, 10.047], [7.305, 6.865, 9.854], [6.706, 8.83, 6.33], [8.045, 3.649, 6.025], [2.073, 10.314, 11.765], [3.052, 1.023, 12.142], [3.29, 5.213, 5.988], [9.107, 6.484, 11.987], [9.589, 2.959, 11.132], [4.84, 6.634, 9.215], [4.013, 2.374, 11.951], [5.488, 4.013, 9.161], [7.478, 4.57, 11.377], [2.447, 9.558, 10.351], [1.117, 7.121, 7.039], [0.404, 2.96, 14.808], [1.428, 1.684, 5.444], [7.371, 4.934, 5.197], [9.78, 4.975, 8.291], [10.476, 1.634, 10.874], [6.162, 5.963, 5.686], [6.855, 2.518, 6.049], [9.676, 9.382, 6.592], [8.59, 4.231, 7.465], [10.389, 1.69, 6.013], [6.01, 7.798, 9.32], [3.717, 4.89, 7.518], [0.492, 8.458, 6.347], [8.228, 5.91, 10.776], [9.404, 5.308, 9.795], [5.795, 2.459, 9.417], [7.666, 9.383, 15.15], [3.381, 8.751, 25.833], [3.68, 3.832, 20.32], [10.309, -0.184, 22.195], [6.887, 5.654, 22.026], [1.632, 2.35, 25.403], [1.633, 7.599, 25.4], [10.168, 3.804, 20.207], [6.884, 6.31, 25.769], [3.473, 5.047, 22.198], [3.381, 4.935, 24.302], [5.132, 7.598, 25.401], [4.999, 1.972, 15.938], [3.438, -0.19, 22.214], [5.461, 2.98, 20.961], [4.842, 5.492, 19.919], [-0.114, 10.186, 24.302], [8.323, 8.257, 20.98], [6.643, -0.063, 18.122], [-0.12, 3.501, 25.826], [5.131, 9.066, 24.013], [10.177, 9.053, 20.301], [5.01, 1.227, 21.674], [5.034, 6.476, 21.635], [5.174, 1.332, 17.79], [1.625, 0.848, 21.734], [4.907, 0.156, 19.969], [-0.117, 6.311, 25.769], [3.384, 1.061, 25.775], [1.633, 3.815, 24.011], [6.857, 9.342, 19.792], [3.555, 9.055, 20.274], [8.635, 9.07, 24.009], [1.635, 1.088, 23.821], [8.636, 6.34, 23.815], [8.632, 2.348, 25.396], [-0.117, 8.753, 25.827], [8.739, 1.226, 21.61], [6.88, 3.499, 25.822], [5.129, 1.086, 23.815], [6.884, 1.06, 25.766], [8.754, 6.434, 21.61], [1.636, 6.077, 21.7], [5.132, 6.338, 23.817], [8.946, 5.466, 19.867], [5.131, 2.349, 25.396], [8.632, 3.818, 24.008], [8.638, 1.09, 23.813], [-0.118, 4.934, 24.301], [1.635, 6.337, 23.817], [6.883, 10.183, 24.3], [1.638, 9.925, 20.265], [3.382, 3.502, 25.828], [3.075, 7.454, 21.416], [6.882, 4.935, 24.3], [3.382, 10.184, 24.306], [0.207, 7.441, 21.4], [6.927, 7.813, 18.643], [3.297, 8.761, 15.465], [3.995, 2.92, 18.61], [10.26, 3.03, 18.486], [1.635, 9.063, 24.009], [8.634, 7.601, 25.397], [0.195, 2.185, 21.355], [3.382, 6.31, 25.772], [-0.117, 1.06, 25.772], [5.13, 3.816, 24.006], [6.796, 5.552, 17.124], [6.883, 8.751, 25.826], [8.745, 0.073, 19.941], [6.916, 2.542, 17.712], [8.346, 2.916, 20.731], [6.876, 0.323, 22.009], [3.384, 0.46, 17.324], [9.453, 2.568, 15.462], [6.875, 2.667, 14.838], [1.69, 4.659, 20.216], [4.845, 9.46, 13.269], [3.137, 6.038, 15.66], [5.428, 8.298, 20.944], [3.536, 7.611, 13.512], [2.056, 6.971, 10.987], [0.561, 6.855, 16.174], [0.54, 0.437, 17.665], [1.534, 1.803, 15.154], [8.012, 9.154, 13.571], [6.468, 10.279, 11.96], [3.454, 8.196, 18.562], [1.162, 4.815, 11.754], [6.874, 4.296, 19.083], [6.713, 8.171, 15.699], [9.041, 9.235, 16.046], [1.622, 8.975, 17.113], [1.818, 2.288, 17.434], [8.852, 0.999, 17.355], [1.37, 6.221, 13.732], [9.984, 8.389, 12.71], [10.214, 8.225, 18.598], [8.686, 7.092, 17.142], [5.054, 7.156, 16.996], [-0.173, 5.041, 22.188], [7.178, 0.428, 15.301], [3.67, 0.5, 14.694]]}, "run_times": ["melt and quench of 2 cells with the learned potential PET-MAD, 64 runs (174 atoms): 2,395 to 6,739 s each on 4 vCPUs (AMD EPYC, Intel Xeon).", "r²SCAN relaxation, 128 runs (174 atoms): 139 to 1,175 s each on 16 vCPUs (AMD EPYC, Intel Xeon).", "HSE06 single point, 4 runs (174 atoms): 492 to 1,382 s each on 16 vCPUs (AMD EPYC, Intel Xeon)."]}